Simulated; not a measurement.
{"material": "amorphous SiO₂/largely crystalline HfO₂ with an oxide layer of 75% W and 25% Nb", "family": "dipole layers between amorphous silica and largely crystalline hafnia", "design": {"dopant": "W", "codopant": "Nb", "share": 25}, "added_cations_1e14_per_cm2": {"Nb": 1.81, "W": 5.44}, "method": "Learned potentials made this structure. NEP89 quenched the two films, and PET-MAD relaxed them, and then, with every mass set to 25 u, melted the middle of the stack at 5000 K, held it at 3200 K for 4.5 ps, cooled it to 1400 K in 9 ps and then to 100 K, and relaxed it. r²SCAN at 500 eV (PAW, Γ point, dipole correction) then relaxed it for up to 12 steps, towards 0.12 eV/Å. Atoms tagged 0 stayed where the potentials put them, and those tagged 2 moved as one body. The undoped stacks' and crystalline oxides' values were calculated beforehand in the DFT code, with the same PAW files. A threshold shift is the vacuum step of a blank, which is the same stack with a layer of HfO₂, less this stack's.", "check_against_measurements": "This method missed its check: for six elements, differences between mean shifts were 0.32 V off, where 0.25 was allowed and predicting no change gives 0.44. That supports a large change's direction, and not its size. The other quantities are unchecked. No measured shift was compared for Nb. No measured shift was compared for W.", "limits": "There is no silicon channel, gate metal or fixed charge, and the layer was put at the interface by hand. The potentials have no explicit long-range electrostatics. PET-MAD's energies favour large dipoles more than r²SCAN's do, so it probably exaggerates differences between layers. The slab's free faces can set its gap. The melt's height is fixed by an assumed volume for each oxide, which the added thickness mostly repeats.", "note": "This is one small glass. Its step scatters from glass to glass by 0.6 to 1.2 V, depending on the layer, so only the mean of many is a prediction. A state's shares are as the DFT code divides it among the atoms, and another division would give other shares.", "zero_of_the_shifts": "The blank only adds HfO₂ to HfO₂, which should shift nothing, yet its vacuum step lies 0.26 ± 0.05 V from that of the stack with no layer, for an unknown cause. So the zero of these shifts is unsure by about that much, and those from the blank were mostly more negative than the measured ones. This layer's mean shift is negative from the blank and positive from the stack with no layer, so the calculation doesn't show which way it moves a threshold.", "threshold_shift_of_all_cells_V": {"mean": -0.154, "standard_error": 0.077, "cells": 127, "mean_from_the_stack_with_no_layer": 0.11}, "r2SCAN": {"vacuum_step_hafnia_less_silica_eV": -1.29, "slab_gap_eV": 2.956, "highest_filled_state_shares": {"O": 0.95, "Si": 0.0, "Hf": 0.05, "W": 0.0, "Nb": 0.0}, "lowest_empty_state_shares": {"O": 0.37, "Si": 0.01, "Hf": 0.01, "W": 0.44, "Nb": 0.18}, "threshold_shift_V": 0.324, "largest_force_left_eV_per_angstrom": 0.12, "dopants": {"Nb": {"effective_coordination_number": 4.55, "oxygen_bond_angstrom": 1.929, "share_of_its_oxygens_on_Si": 0.22, "share_of_its_oxygens_on_Hf": 0.22}, "W": {"effective_coordination_number": 4.48, "oxygen_bond_angstrom": 1.832, "share_of_its_oxygens_on_Si": 0.08, "share_of_its_oxygens_on_Hf": 0.46}}, "Si_O_Si_bridges": 45, "oxygens_on_one_Si": 6, "O_O_bonds": 0}, "HSE06_on_that_structure": {"vacuum_step_hafnia_less_silica_eV": -1.379, "slab_gap_eV": 4.014}, "structure_from_the_learned_potentials": {"cell_angstrom": [10.5, 10.5, 30.0], "elements": "O Si Si Si O O O Si O O O O O O O Si O O Si Si O O Si O O Si O O Si O Si O Si O Si O O O Si O O O O O Si Si O O O Si O O O O Si O O Si O O O O O Si O Si O Si Si Si O O O O Hf O O O Hf Hf O Hf O Hf Hf O O Hf O O O O Hf O O O O Hf Hf O O O Hf O O Hf O O O O Hf O Hf Hf O O Hf Hf Hf O O O O O O O O O Hf O O Hf Hf Hf Hf O O O O Hf O O O O W O O O O W O O W O O O O W Nb O O O O O Nb O O W O O O W O O O", "tags": "0001010110010101001110110111000101111000000100001001010101111010110001011212121111122222121211121222222211212221121212112122121111212212112221111111111111111111111111111111111", "positions_angstrom": [[7.743, 0.365, 5.339], [9.655, 6.299, 7.957], [7.18, 1.645, 6.214], [8.33, 6.682, 10.802], [1.966, 5.513, 5.541], [2.757, 3.699, 9.51], [10.245, 7.582, 7.172], [1.41, 9.326, 9.93], [1.959, 0.232, 10.668], [6.762, 8.245, 5.144], [7.498, 1.3, 7.792], [10.39, 10.046, 9.792], [8.402, 5.485, 7.307], [5.98, 9.604, 12.356], [0.429, 5.288, 7.879], [9.753, 0.126, 13.104], [3.124, 0.401, 6.565], [3.268, 7.054, 7.303], [1.98, 9.52, 13.709], [2.793, 4.296, 10.987], [6.931, 5.784, 10.92], [9.973, 4.476, 5.587], [5.285, 6.056, 10.93], [4.238, 2.035, 16.078], [5.882, 6.712, 7.132], [0.796, 6.593, 11.552], [7.874, 8.106, 11.36], [7.097, 10.143, 9.924], [1.796, 0.036, 7.435], [5.55, 1.588, 6.014], [4.544, 6.226, 7.89], [1.251, 7.93, 10.71], [3.195, 3.532, 7.982], [8.977, 6.786, 9.325], [0.64, 2.804, 12.264], [0.043, 1.549, 13.102], [9.689, 6.281, 11.62], [1.057, 1.199, 8.33], [6.973, 10.341, 8.341], [4.412, 6.795, 5.005], [4.245, 4.676, 7.507], [9.366, 8.758, 5.153], [4.045, 2.17, 8.09], [4.306, 4.804, 11.383], [7.913, 9.271, 5.733], [8.308, 4.665, 5.91], [7.144, 5.593, 5.106], [2.264, 9.379, 8.48], [2.234, 3.188, 12.073], [2.872, 6.86, 5.725], [5.365, 10.351, 7.983], [4.784, 6.443, 9.448], [7.734, 9.245, 7.382], [4.892, 7.317, 11.836], [6.051, 6.814, 5.52], [0.188, 2.338, 10.716], [7.751, 3.126, 5.884], [7.335, 9.609, 11.432], [0.474, 9.538, 13.022], [3.3, 9.291, 12.77], [1.975, 8.384, 14.852], [1.903, 3.441, 6.97], [0.083, 4.073, 13.158], [0.908, 4.65, 6.446], [1.652, 5.433, 10.846], [4.796, 8.561, 12.866], [0.64, 10.018, 6.464], [0.274, 8.526, 5.973], [4.538, 0.976, 7.132], [0.692, 1.021, 9.903], [1.712, 7.989, 5.335], [8.559, 0.004, 12.035], [6.779, 2.162, 16.83], [2.227, 5.824, 23.174], [9.962, 2.37, 20.85], [10.2, 2.329, 22.967], [0.365, 9.943, 16.29], [2.228, 9.325, 23.177], [4.722, 2.265, 20.882], [4.935, 5.914, 20.969], [6.147, 4.104, 21.376], [10.232, 5.794, 20.835], [8.329, 0.38, 17.435], [3.693, 9.324, 24.574], [6.358, 0.581, 23.472], [7.473, 2.332, 23.175], [4.945, 5.83, 22.99], [6.358, 7.578, 23.473], [7.817, 2.802, 14.883], [4.988, 0.578, 24.947], [2.076, 1.053, 17.474], [7.804, 4.081, 24.991], [9.895, 9.32, 20.834], [8.814, 7.269, 20.526], [0.928, 4.026, 21.333], [7.47, 9.33, 23.177], [3.36, 2.207, 19.417], [3.693, 2.323, 24.574], [8.95, 2.329, 24.555], [10.242, 7.579, 24.922], [7.802, 0.582, 24.99], [10.199, 5.828, 22.967], [3.692, 5.824, 24.572], [4.945, 9.329, 22.991], [0.7, 9.427, 19.338], [2.11, 0.586, 19.707], [2.545, 7.573, 24.991], [2.986, 4.208, 17.651], [2.545, 4.074, 24.99], [4.989, 7.575, 24.948], [1.113, 0.574, 23.455], [0.177, 7.256, 17.677], [2.015, 7.757, 19.199], [1.113, 4.074, 23.452], [3.563, 0.523, 21.22], [2.545, 0.573, 24.995], [7.401, 4.046, 19.662], [8.95, 5.828, 24.555], [2.144, 3.893, 19.547], [3.702, 4.288, 20.753], [10.244, 4.076, 24.923], [0.751, 7.626, 21.292], [10.241, 0.578, 24.923], [4.989, 4.077, 24.949], [6.071, 7.689, 21.412], [4.946, 2.331, 22.991], [6.082, 0.415, 21.104], [8.844, 0.654, 20.993], [4.676, 9.275, 20.796], [1.3, 5.774, 19.5], [2.228, 2.322, 23.177], [3.472, 7.617, 15.736], [1.113, 7.575, 23.453], [8.949, 9.328, 24.555], [7.446, 0.808, 19.428], [7.472, 5.829, 23.176], [8.624, 2.441, 19.24], [8.902, 4.205, 21.055], [7.803, 7.578, 24.989], [6.358, 4.08, 23.473], [10.198, 9.328, 22.967], [8.052, 5.238, 15.951], [0.827, 0.57, 21.332], [6.16, 2.432, 19.535], [5.167, 0.517, 16.527], [3.061, 7.265, 17.609], [6.447, 4.365, 17.765], [4.918, 7.938, 14.352], [4.089, 9.645, 16.272], [8.252, 1.193, 15.86], [5.225, 4.406, 15.273], [1.84, 3.104, 15.177], [6.79, 3.967, 16.07], [2.122, 0.457, 14.522], [3.242, 9.448, 19.312], [7.944, 7.332, 17.664], [9.104, 5.179, 18.607], [1.096, 0.944, 16.026], [3.322, 3.835, 15.941], [0.342, 4.738, 16.534], [10.016, 6.469, 15.045], [2.712, 5.622, 15.194], [0.831, 2.343, 19.391], [5.776, 8.522, 19.088], [0.79, 5.292, 14.491], [9.993, 1.938, 16.097], [6.52, 0.15, 15.388], [7.328, 7.665, 19.278], [5.663, 0.294, 18.198], [6.511, 5.964, 19.625], [1.304, 6.516, 13.092], [9.654, 5.991, 17.05], [3.558, 7.331, 20.606], [8.936, 0.077, 14.525], [8.173, 9.342, 19.578]]}, "structure_after_r2SCAN": {"cell_angstrom": [10.5, 10.5, 30.0], "elements": "O Si Si Si O O O Si O O O O O O O Si O O Si Si O O Si O O Si O O Si O Si O Si O Si O O O Si O O O O O Si Si O O O Si O O O O Si O O Si O O O O O Si O Si O Si Si Si O O O O Hf O O O Hf Hf O Hf O Hf Hf O O Hf O O O O Hf O O O O Hf Hf O O O Hf O O Hf O O O O Hf O Hf Hf O O Hf Hf Hf O O O O O O O O O Hf O O Hf Hf Hf Hf O O O O Hf O O O O W O O O O W O O W O O O O W Nb O O O O O Nb O O W O O O W O O O", "tags": "0001010110010101001110110111000101111000000100001001010101111010110001011212121111122222121211121222222211212221121212112122121111212212112221111111111111111111111111111111111", "positions_angstrom": [[7.743, 0.365, 5.339], [9.655, 6.299, 7.957], [7.18, 1.645, 6.214], [8.475, 6.723, 10.844], [1.966, 5.513, 5.541], [2.816, 3.728, 9.517], [10.245, 7.582, 7.172], [1.505, 9.384, 9.973], [2.114, 0.303, 10.633], [6.762, 8.245, 5.144], [7.498, 1.3, 7.792], [10.492, 10.114, 9.915], [8.402, 5.485, 7.307], [6.192, 9.69, 12.338], [0.429, 5.288, 7.879], [9.993, 0.173, 13.114], [3.124, 0.401, 6.565], [3.268, 7.054, 7.303], [2.249, 9.614, 13.702], [2.944, 4.347, 10.979], [7.058, 5.854, 10.936], [9.973, 4.476, 5.587], [5.413, 6.113, 10.91], [4.645, 2.19, 16.066], [5.882, 6.712, 7.132], [0.964, 6.646, 11.588], [8.073, 8.172, 11.369], [7.221, 10.175, 9.916], [1.796, 0.036, 7.435], [5.55, 1.588, 6.014], [4.544, 6.226, 7.89], [1.397, 7.996, 10.763], [3.195, 3.532, 7.982], [9.056, 6.784, 9.346], [0.842, 2.873, 12.282], [0.266, 1.604, 13.096], [9.853, 6.331, 11.646], [1.057, 1.199, 8.33], [6.973, 10.341, 8.341], [4.412, 6.795, 5.005], [4.245, 4.676, 7.507], [9.366, 8.758, 5.153], [4.045, 2.17, 8.09], [4.456, 4.85, 11.376], [7.913, 9.271, 5.733], [8.308, 4.665, 5.91], [7.144, 5.593, 5.106], [2.264, 9.379, 8.48], [2.431, 3.232, 12.068], [2.872, 6.86, 5.725], [5.365, 10.351, 7.983], [4.846, 6.459, 9.437], [7.734, 9.245, 7.382], [5.052, 7.402, 11.784], [6.051, 6.814, 5.52], [0.348, 2.42, 10.736], [7.751, 3.126, 5.884], [7.545, 9.679, 11.428], [0.736, 9.609, 13.036], [3.539, 9.382, 12.733], [2.293, 8.497, 14.864], [1.903, 3.441, 6.97], [0.348, 4.143, 13.22], [0.908, 4.65, 6.446], [1.811, 5.493, 10.86], [5.021, 8.643, 12.821], [0.64, 10.018, 6.464], [0.274, 8.526, 5.973], [4.538, 0.976, 7.132], [0.809, 1.083, 9.933], [1.712, 7.989, 5.335], [8.765, 0.057, 12.069], [7.239, 2.313, 16.88], [2.682, 6.001, 23.168], [10.411, 2.548, 20.836], [10.655, 2.505, 22.961], [0.754, 10.069, 16.343], [2.683, 9.501, 23.17], [5.169, 2.447, 20.872], [5.399, 6.085, 20.964], [6.605, 4.286, 21.368], [10.697, 5.965, 20.842], [8.716, 0.494, 17.43], [4.148, 9.5, 24.568], [6.813, 0.757, 23.466], [7.928, 2.508, 23.168], [5.4, 6.006, 22.984], [6.813, 7.755, 23.466], [8.174, 2.892, 14.857], [5.443, 0.754, 24.94], [2.502, 1.18, 17.466], [8.258, 4.257, 24.985], [10.353, 9.5, 20.826], [9.272, 7.426, 20.511], [1.386, 4.196, 21.323], [7.925, 9.506, 23.171], [3.813, 2.376, 19.406], [4.148, 2.499, 24.568], [9.405, 2.505, 24.549], [10.697, 7.755, 24.915], [8.257, 0.758, 24.984], [10.654, 6.004, 22.961], [4.147, 6.0, 24.566], [5.4, 9.505, 22.985], [1.145, 9.607, 19.328], [2.566, 0.756, 19.709], [3.0, 7.749, 24.984], [3.411, 4.357, 17.613], [3.0, 4.25, 24.984], [5.444, 7.751, 24.941], [1.568, 0.75, 23.449], [0.617, 7.407, 17.713], [2.466, 7.925, 19.215], [1.568, 4.25, 23.446], [4.016, 0.703, 21.219], [3.0, 0.75, 24.989], [7.847, 4.214, 19.641], [9.405, 6.004, 24.548], [2.6, 4.065, 19.523], [4.164, 4.463, 20.724], [10.698, 4.252, 24.917], [1.212, 7.806, 21.28], [10.696, 0.755, 24.916], [5.444, 4.254, 24.942], [6.534, 7.856, 21.403], [5.401, 2.507, 22.985], [6.534, 0.574, 21.09], [9.291, 0.836, 20.973], [5.132, 9.457, 20.799], [1.748, 5.937, 19.498], [2.683, 2.499, 23.17], [3.815, 7.74, 15.719], [1.568, 7.751, 23.446], [9.404, 9.504, 24.548], [7.893, 0.98, 19.406], [7.927, 6.005, 23.169], [9.077, 2.609, 19.22], [9.357, 4.387, 21.028], [8.258, 7.755, 24.983], [6.813, 4.256, 23.467], [10.653, 9.505, 22.961], [8.466, 5.316, 15.955], [1.272, 0.74, 21.326], [6.62, 2.601, 19.549], [5.517, 0.642, 16.537], [3.476, 7.418, 17.61], [6.817, 4.507, 17.75], [5.211, 8.026, 14.298], [4.451, 9.763, 16.235], [8.636, 1.326, 15.862], [5.617, 4.593, 15.265], [2.228, 3.276, 15.145], [7.176, 4.096, 16.066], [2.421, 0.569, 14.479], [3.69, 9.61, 19.33], [8.377, 7.517, 17.633], [9.5, 5.336, 18.572], [1.482, 1.059, 16.039], [3.734, 3.979, 15.901], [0.764, 4.89, 16.563], [10.395, 6.602, 15.095], [3.059, 5.758, 15.159], [1.284, 2.521, 19.381], [6.246, 8.701, 19.081], [1.138, 5.354, 14.53], [10.383, 2.066, 16.08], [6.881, 0.298, 15.42], [7.791, 7.838, 19.268], [6.023, 0.478, 18.21], [6.964, 6.134, 19.604], [1.541, 6.586, 13.104], [10.082, 6.175, 17.048], [4.026, 7.495, 20.596], [9.266, 0.123, 14.57], [8.637, 9.508, 19.579]]}, "run_times": ["melt and quench of 2 cells with the learned potential PET-MAD, 64 runs (175 atoms): 2,221 to 6,387 s each on 4 vCPUs (AMD EPYC, Intel Xeon).", "r²SCAN relaxation, 128 runs (175 atoms): 112 to 1,471 s each on 16 vCPUs (AMD EPYC, Intel Xeon).", "HSE06 single point, 4 runs (175 atoms): 628 to 1,194 s each on 16 vCPUs (AMD EPYC, Intel Xeon)."]}